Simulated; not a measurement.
{"formula": "PtIn6Ga2O8", "space_group": "Fm-3m", "property": "quasiparticle band gap", "method": {"name": "G₀W₀ from r²SCAN, without phonons or spin–orbit coupling, but for the values that name the coupling", "program": "dft", "known_error": "In our tests on nine compounds of Fe, Co, Ni, Ru or Pt without moments, whose gaps are under 3 eV, G₀W₀ from r²SCAN missed the measured gap by 0.25 eV on average, and was usually too wide."}, "notes": ["For the gap with spin–orbit coupling, each band edge is moved as the coupling moves it in r²SCAN.", "The DFT code gives the quasiparticle levels, and our own scripts extrapolate them in plane waves and k-points and interpolate them onto a denser mesh of k-points."], "caution": "Some of these results are doubtful; see the notes after them.", "structure": {"cell": {"a": 10.03}, "sites": [["Pt", "4a", 0, 0, 0], ["In", "24e", 0.2537, 0, 0], ["Ga", "8c", 0.25, 0.25, 0.25], ["O", "32f", 0.3587, 0.3587, 0.3587]], "relaxed_in": "r²SCAN", "starting_structure": "a calculated one from the Materials Project"}, "values": {"band_gap_eV": 1.78, "gap_type": "direct, or nearly so", "valence_top_at": "Γ", "conduction_bottom_at": "Γ", "least_direct_gap_eV": 1.78, "numerical_error_eV": 0.07, "quasiparticle_weight_at_valence_top": 0.77, "quasiparticle_weight_at_conduction_bottom": 0.81, "gap_between_the_same_states_in_r²SCAN_eV": 0.99, "gap_between_the_same_states_with_bare_exchange_eV": 6.8, "band_gap_with_spin_orbit_eV": 1.67, "least_direct_gap_with_spin_orbit_eV": 1.67}, "ground_state": {"method": "r²SCAN", "program": "dft", "energy_above_hull_meV_per_atom": 0, "band_gap_eV": 0.99, "band_gap_with_spin_orbit_eV": 0.88, "magnetic_order": "none"}, "notes_on_the_results": {"notes": ["Other k-points, in another valley or along a flat band, lie so near an edge in energy that whether the gap is direct is too close to tell. Taken at face value, the valence band is about as high at L as at Γ.", "In r²SCAN the valence-band top is at L, where G₀W₀'s band is too near its own top to tell which is higher.", "On 64 k-points, with the screening and the empty bands cut off at 100 eV, G₀W₀'s gap is an unconverged 1.62 eV. Extrapolating the mesh, from 27 and 64 points, changes that by +0.05 eV. Extrapolating the basis, by runs with harder PAW files and cutoffs of up to 260 eV on a coarser mesh, and by a remainder that is fitted to higher cutoffs in small cells, changes it by +0.11 eV. The numerical error is about ±0.07 eV, mostly from the basis."]}, "run_times": {"this_property": ["G₀W₀@r²SCAN quasiparticle energies with their ground state, 4 runs (17 atoms): from 11 s (4 k-points, 658 bands, 100 eV screening cutoff) to 43 s (4 k-points, 1,331 bands, 165 eV screening cutoff) on 4 vCPUs (AMD EPYC), summing to 1.7 min.", "G₀W₀@r²SCAN quasiparticle energies with their ground state, 2 runs (17 atoms): 15 s (4×4×4 k-mesh, 658 bands, 100 eV screening cutoff) and 41 s (4 k-points, 2,518 bands, 260 eV screening cutoff) on 16 vCPUs (AMD EPYC).", "r²SCAN single point with band energies (17 atoms, 5×5×5 k-mesh, bands at 6 k-points): 9 s on 4 vCPUs (AMD EPYC).", "r²SCAN+SOC single point with band energies (17 atoms, 4×4×4 k-mesh, with a search for the band edges over many further k-points): 11 s on 16 vCPUs (AMD EPYC).", "Together these used 25 vCPU-minutes."]}}